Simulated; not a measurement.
{"formula": "HfCo2Ga5", "space_group": "I4/mmm", "property": "optical response and colour of a metal", "method": {"name": "r²SCAN", "program": "dft", "known_error": "In our tests on 21 metals, its reflectance near 633 nm missed the measured one by 4 percentage points in the median, but by 19 to 28 in copper, TiN and AuAl₂, and in an earlier test by 38 in VN."}, "notes": ["The spectrum is that of independent particles, without local fields or spin–orbit coupling. The free electrons' damping isn't calculated, but taken as 0.1 eV. The transitions between bands are smeared by 0.1 eV, and their lifetimes, which would smooth peaks and dips, are left out.", "A reflectance is a flat surface's at normal incidence, and the colour is that of its mirror reflection in daylight. They and ε are means over polarisations. The film is free-standing and has that mean ε, and the sunlight is AM1.5G. The sphere is far smaller than the wavelength, and a value for a range is a mean over photon energy. The dip is the lowest clear local minimum from 390 to 750 nm, and its place is only rough.", "These are the figures of the magnetic order that is given, and can change much with that order. The plasma energy and colour can be far off if the moments are false.", "The lowest plasmon is taken as the first energy at which ε₁ rises through zero with an ε₂ under 2, or under 5 if that zero is sharp. The strongest peak of energy loss can lie far higher. Over 8 eV ε₁ often grazes zero, so the plasmon can be many eV wide, and another zero could have counted. Its energy hasn't been tested against measurement.", "The remaining notes are on the crystal's structure and ground state.", "r²SCAN puts the magnetic metals Cr, Fe and Co too low in energy beside many of their compounds, so one that has been made can seem unstable, most of all where that element is among its competing phases."], "caution": "The crystal's structure or ground state is in some doubt; see the notes after the results.", "structure": {"cell": {"a": 3.931, "c": 14.72}, "sites": [["Hf", "2a", 0, 0, 0], ["Co", "4e", 0, 0, 0.2378], ["Ga", "2b", 0, 0, 0.5], ["Ga", "8g", 0, 0.5, 0.1483]], "relaxed_in": "r²SCAN", "starting_structure": "a calculated one from the Alexandria database"}, "values": {"unscreened_plasma_energy_of_free_electrons_eV": 3.72, "least_unscreened_plasma_energy_over_polarisations_eV": 2.98, "polarisation_of_plasmon_and_onset": "across c", "lowest_plasmon_eV": 16.17, "interband_onset_eV": null, "reflectance_percent": {"450 nm": 47, "550 nm": 50, "633 nm": 50, "650 nm": 50}, "permittivity_at_633_nm": {"ε1": 5.7, "ε2": 20}, "dip_in_reflectance": {"wavelength_nm": 440, "reflectance_percent": 47}, "interband_ε2": {"0.5 eV": 36, "0.75 eV": 37, "1 eV": 34, "1.25 eV": 29, "1.5 eV": 25, "2 eV": 20, "3 eV": 17, "5 eV": 13}, "colour_CIELAB": {"L*": 76, "a*": -1, "b*": 2, "C*": 2}, "sunlight_absorbed_by_an_opaque_piece_percent": 46, "daylight_through_a_10_nm_film_percent": 22, "width_of_hyperbolic_range_eV": 0.0, "absorption_of_a_small_sphere_in_water_um2_per_um3": {"400 to 700 nm": 12, "700 to 1350 nm": 4.9}, "mean_interband_ε2_from_800_to_2500_nm": 32}, "ground_state": {"method": "r²SCAN", "program": "dft", "energy_above_hull_meV_per_atom": 38, "magnetic_order": "ferromagnetic"}, "notes_on_the_results": {"notes": ["The free electrons' plasma energy is 3.72 eV (4.0 across c and 3.0 along c). The plasmon is given for light polarised across c, where the crystal conducts best. That polarisation's ε₁ first rises through zero at 0.69 eV, but with an ε₂ of 42 that is too damped to count as a plasmon. The lowest zero that is sharp, or has little loss, is the plasmon at 16.17 eV.", "For light polarised across c, the ε₂ of the transitions between bands is already over 1 at 0.3 eV, the lowest energy that is looked at, so no onset is given. A clear window, in which it stays under 1 just above the plasmon, is looked for only where the plasmon lies under 5 eV.", "At 633 nm, depending on the polarisation, it reflects 48% across c and 53% along c, a contrast of 5 points.", "The absorption of a small sphere of it in water has no strong, clear peak between 0.5 and 5 eV, but rises to 42 μm² per μm³ by 5 eV. The sphere's plasmon needs ε₁ near −3.5 and a small ε₂.", "From 2.98 eV to 4.07 eV, ε₁ is negative for one polarisation and positive for another, and that is the widest of several such stretches. But to count as hyperbolic it has to be larger in size than ε₂ in both, and no such range is 0.05 eV wide. Within that stretch it comes nearest at 3.60 eV, where ε is 6.9 + 19i across c and −3.6 + 16i along c.", "The remaining notes are on the crystal's structure and ground state.", "DFT often gives a metal weak moments that the real one lacks, so this one's may not be real."]}, "run_times": {"this_property": ["r²SCAN single point with independent-particle optics (8 atoms, 1,152 k-points, 115 bands, k·p interpolation between the k-points, spin-polarised): 64 s on 16 vCPUs (AMD EPYC)."]}}